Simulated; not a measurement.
{"formula": "TiVW", "space_group": "P-1", "property": "plasma frequency and Fermi velocity", "method": {"name": "r²SCAN", "program": "The DFT code and BoltzTraP2 26.3.1", "known_error": "In our tests on 28 metals, its plasma frequencies missed the measured ones by 13% in the median and were mostly too high, most of all in the magnets Fe and FeSn, at 1.7 and 2.6 times the measured."}, "notes": ["BoltzTraP2 interpolated the bands from 12637 irreducible k-points. The sums over the Fermi surface are at 300 K, without spin–orbit coupling. The plasma frequency is Drude's, unscreened. All electrons are taken to have one mean free path λ, which isn't calculated. Correlations that make electrons heavier are left out.", "These are the figures of the magnetic order that is given, and can change much with that order.", "The remaining notes are on the crystal's structure and ground state.", "The crystal's structure is within 0.1 Å of space group C2/m."], "caution": "The crystal's structure or ground state is in some doubt; see the notes after the results.", "structure": {"cell": {"a": 2.722, "b": 2.751, "c": 13.143, "alpha": 89.22, "beta": 89.17, "gamma": 69.27}, "sites": [["Ti", "2i", 0.2224, 0.2295, 0.4056], ["V", "2i", 0.2443, 0.2453, 0.0748], ["W", "2i", 0.2657, 0.2614, 0.7658]], "relaxed_in": "r²SCAN", "starting_structure": "a calculated one from the Alexandria database"}, "values": {"plasma_frequency_eV": 4.47, "rms_fermi_velocity_1e5_m_per_s": 3.29, "resistivity_times_mean_free_path_1e-16_ohm_m2": 8.93, "lowest_plasma_frequency_eV": 3.54, "highest_plasma_frequency_eV": 5.3, "resistivity_times_mean_free_path_along_best_axis_1e-16_ohm_m2": 6.62, "resistivity_times_mean_free_path_along_worst_axis_1e-16_ohm_m2": 13.1}, "ground_state": {"method": "r²SCAN", "program": "dft", "energy_above_hull_meV_per_atom": 72, "magnetic_order": "antiferromagnetic"}, "notes_on_the_results": {"notes": ["The plasma frequency is 5.30 eV at 13° from [1−10], 4.39 at 14° from [110] and 3.54 at 3° from c, with a root mean square of 4.47. On their own k-mesh, these sums have 1.08 states per eV and atom at the Fermi level.", "The resistivity times λ is 6.62 × 10⁻¹⁶ Ω m² at 8° from [1−10], 9.20 at 8° from [110] and 13.1 at 3° from c, with a harmonic mean of 8.93.", "The remaining notes are on the crystal's structure and ground state.", "The crystal's relaxation began in space group Cmme with 6 atoms in the primitive cell, and didn't keep that symmetry.", "Only some starts reach its moments, and DFT often gives such a metal moments that the real one lacks, so this one's may not be real."]}, "run_times": {"this_property": ["r²SCAN single point with band energies, 39 runs (12 atoms, 512 k-points, spin-polarised): from 49 s (bands at 217 k-points) to 3.6 min (bands at 571 k-points) on 16 vCPUs, summing to 63 min.", "BoltzTraP2, band interpolation and Boltzmann transport, 3 runs (12 atoms, 28 bands): from 7 s (217 irreducible k-points) to 17 s (1,682 irreducible k-points) on 4 vCPUs (AMD EPYC), summing to 31 s.", "BoltzTraP2, band interpolation and Boltzmann transport, 2 runs (12 atoms, 28 bands): 52 s (4,564 irreducible k-points) and 7.2 min (12,637 irreducible k-points) on 32 vCPUs (AMD EPYC).", "Together these used 21 vCPU-hours."]}}